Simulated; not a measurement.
{"formula": "Er3CuSiS7", "space_group": "P6_3", "property": "surface energy and band edges", "of": {"face": "(1 1 -2 0)", "termination": "Er, with ErS at 0.35 Å beneath it as cut"}, "method": {"name": "r²SCAN on a slab, with HSE06 for the band edges that are marked so", "program": "our DFT code", "known_error": "In our tests on ten faces, ionisation energies were on average 0.4 eV off in HSE06 and 0.8 in r²SCAN, and up to 1.1 and 1.7 too low (MgO), and seven faces' affinities 0.3 and 0.4 eV off on average, and up to 0.9 and 1.2; the surface energy is untested."}, "notes": ["The band edges are the crystal's own, and leave out the face's states in the gap.", "The cut parts a slightly buckled plane of atoms, and a face that ends in the whole plane can have very different values.", "The band edges leave out the 4f levels of Er, which may really lie in the gap and set the ionisation energy or the affinity.", "The slab is bare and stoichiometric. A learned potential (PET-OMat) chose its cut and starting positions, from which r²SCAN relaxed it, with its middle held. A reconstruction may have been missed.", "The remaining notes are on the crystal's structure and ground state.", "Er is calculated as trivalent, with its 4f electrons held in the core, so their moment and levels are left out. Its PAW file is pslibrary's, regenerated with an added f projector that was set by agreement with VASP.", "r²SCAN puts Cu's and Ag's filled d levels too high, so such a compound's gap is typically 0.6 to 1.1 eV too narrow, and can close."], "structure": {"cell": {"a": 9.769, "c": 5.693}, "sites": [["Er", "6c", 0.1323, 0.358, 0], ["Cu", "2a", 0, 0, 0.4436], ["Si", "2b", "1/3", "2/3", 0.5891], ["S", "2b", "1/3", "2/3", 0.2196], ["S", "6c", 0.0982, 0.259, 0.4634], ["S", "6c", 0.1048, 0.581, 0.7393]], "relaxed_in": "r²SCAN", "starting_structure": "a calculated one from the Materials Project", "slab": {"atoms": 120, "thickness_A": 24.4, "surface_cell": {"a": 5.69, "b": 16.92, "gamma": 90.0}}}, "values": {"surface_energy_J_per_m2": 0.92, "ionisation_energy_eV": 4.62, "electron_affinity_eV": 2.44, "ionisation_energy_hse06_eV": 5.07, "electron_affinity_hse06_eV": 2.23, "gap_at_face_eV": 1.39, "filled_surface_states_above_valence_top_eV": 0.55, "empty_surface_states_below_conduction_bottom_eV": 0.23, "tensile_surface_stress_averaged_over_directions_N_per_m": 0.3, "outer_atoms_move_out_from_slab_middle_A": {"Er": -0.38}}, "ground_state": {"method": "r²SCAN", "program": "our DFT code", "energy_above_hull_meV_per_atom": 0, "magnetic_order_without_4f_moments": "none"}, "notes_on_the_results": {"notes": ["The cut breaks 16.6 Er–S (2.72 to 3.17 Å) bonds per nm², besides 2.1 Er–Cu (3.08 Å) contacts, for the two new faces together.", "Another cut of this face gives 0.96 J/m²."]}, "run_times": {"this_property": ["The learned potential PET-OMat, first guess at the structure, which DFT may not use (24 atoms): 11 s on 4 vCPUs (AMD EPYC).", "The learned potential PET-OMat, screening and relaxations of candidate slabs, 5 runs (at most 128 atoms): from 64 s (1 face) to 8.3 min (13 faces) on 16 vCPUs (AMD EPYC), summing to 15 min.", "Our DFT code, r²SCAN relaxation in a fixed cell, 6 runs (cell with vacuum): from 26 s (48 atoms, 6 k-points, 5 steps) to 79 s (120 atoms, 3 k-points, 6 steps) on 16 vCPUs, summing to 5.9 min.", "Our DFT code, r²SCAN single point, 23 runs: from 12 s (48 atoms, 6 k-points, cell with vacuum) to 15 min (120 atoms, 30 k-points, cell with vacuum) on 16 vCPUs (AMD EPYC), summing to 63 min.", "Our DFT code, r²SCAN single point, 5 runs (24 atoms): from 20 s to 38 s (both of those: 36 k-points) on 4 vCPUs (Intel Xeon), summing to 2.4 min.", "Our DFT code, r²SCAN single point with band energies, 3 runs (bands at 18 k-points, cell with vacuum): from 96 s (72 atoms, 12 k-points) to 5.6 min (120 atoms, 8 k-points) on 16 vCPUs (AMD EPYC), summing to 13 min.", "Our DFT code, r²SCAN single point with band energies (24 atoms, 36 k-points, bands at 1 k-point): 22 s on 4 vCPUs (Intel Xeon).", "Our DFT code, HSE06 single point with band energies (24 atoms, 36 k-points, bands at 4 k-points): 4.3 min on 16 vCPUs (Intel Xeon).", "Our DFT code, HSE06 single point, 3 runs (cell with vacuum): from 24 min (48 atoms, 6 k-points) to 37 min (72 atoms, 3 k-points) on 16 vCPUs (AMD EPYC), summing to 95 min.", "Together these used 52 vCPU-hours.", "These runs were for 9 cuts of its faces together."]}}